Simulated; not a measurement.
{"formula": "La3AgN3", "space_group": "P4/mmm", "property": "optical response and colour of a metal", "method": {"name": "r²SCAN", "program": "dft", "known_error": "In our tests on 21 metals, its reflectance near 633 nm missed the measured one by 4 percentage points in the median, but by 19 to 28 in copper, TiN and AuAl₂, and in an earlier test by 38 in VN."}, "notes": ["The spectrum is that of independent particles, without local fields or spin–orbit coupling. The free electrons' damping isn't calculated, but taken as 0.1 eV. The transitions between bands are smeared by 0.1 eV, and their lifetimes, which would smooth peaks and dips, are left out.", "A reflectance is a flat surface's at normal incidence, and the colour is that of its mirror reflection in daylight. They and ε are means over polarisations. The film is free-standing and has that mean ε, and the sunlight is AM1.5G. The sphere is far smaller than the wavelength, and a value for a range is a mean over photon energy.", "r²SCAN misplaces the f levels of La, so the transitions from or to them are unreliable.", "The lowest plasmon is taken as the first energy at which ε₁ rises through zero with an ε₂ under 2, or under 5 if that zero is sharp. The strongest peak of energy loss can lie far higher."], "values": {"unscreened_plasma_energy_of_free_electrons_eV": 3.04, "least_unscreened_plasma_energy_over_polarisations_eV": 2.17, "polarisation_of_plasmon_and_onset": "across c", "lowest_plasmon_eV": 1.47, "interband_onset_eV": null, "width_of_clear_window_above_plasmon_eV": 0.25, "reflectance_percent": {"450 nm": 26, "550 nm": 22, "633 nm": 22, "650 nm": 22}, "permittivity_at_633_nm": {"ε1": 5.3, "ε2": 4.3}, "interband_ε2": {"0.5 eV": 3.5, "0.75 eV": 6.5, "1 eV": 9.6, "1.25 eV": 7.2, "1.5 eV": 3.2, "2 eV": 4.0, "3 eV": 6.3, "5 eV": 6.2}, "colour_CIELAB": {"L*": 54, "a*": 0, "b*": -6, "C*": 6}, "sunlight_absorbed_by_an_opaque_piece_percent": 68, "daylight_through_a_10_nm_film_percent": 66, "width_of_hyperbolic_range_eV": 0.34, "absorption_of_a_small_sphere_in_water_um2_per_um3": {"400 to 700 nm": 8.2, "700 to 1350 nm": 14}, "mean_interband_ε2_from_800_to_2500_nm": 6.5}, "structure": {"cell": {"a": 3.763, "c": 9.191}, "sites": [["Ag", "1a", 0, 0, 0], ["La", "1b", 0, 0, 0.5], ["La", "2h", 0.5, 0.5, 0.2231], ["N", "1d", 0.5, 0.5, 0.5], ["N", "2g", 0, 0, 0.2303]], "relaxed_in": "r²SCAN", "starting_structure": "a calculated one from the Alexandria database"}, "ground_state": {"method": "r²SCAN", "program": "dft", "energy_above_hull_meV_per_atom": 101, "magnetic_order": "none"}, "notes_on_the_results": {"notes": ["The free electrons' plasma energy is 3.04 eV (3.4 across c and 2.2 along c). The plasmon is given for light polarised across c, where the crystal conducts best. With the transitions between bands, the lowest plasmon lies at 1.47 eV, where that polarisation's ε₁ rises through zero and ε₂, with the free electrons' part, is 1.3. By axis, the lowest plasmons are: 1.47 eV across c and none under 8 eV (a zero at 0.45 eV is too damped) along c.", "Up to 8 eV, the mean ε₂ of the transitions between bands has local peaks of 9.7 at 1.0 eV, 10 at 3.2 eV, 7.0 at 4.8 eV and 6.9 at 6.0 eV. For light polarised across c, the ε₂ of the transitions between bands is already over 1 at 0.3 eV, the lowest energy that is looked at, so no onset is given. But it falls under 1 higher up. Counting only energies below 5 eV, it stays there longest from 1.47 eV, and that stretch ends at 1.73 eV. It stays under 1 from the plasmon up to 1.73 eV, which is a clear window of 0.25 eV.", "At 633 nm, by axis, ε is 4.8 + 3.1i across c and 6.1 + 6.6i along c. Depending on the polarisation, it reflects 19% across c and 29% along c, a contrast of 10 points.", "Between 0.5 and 5 eV, a small sphere of it in water absorbs with its most prominent peak at 1.36 eV, where its cross-section for each volume is 28 μm² per μm³ and ε is −1.9 + 2.9i for the polarisation that absorbs most. By 5 eV that cross-section has risen further, to 41. The sphere's plasmon needs ε₁ near −3.5 and a small ε₂.", "From 0.50 eV to 0.84 eV the crystal is hyperbolic: ε₁ is negative for one polarisation and positive for another, and in both larger in size than ε₂. The loss matters least at 0.56 eV, where ε is −26 + 11i across c and 11 + 6.3i along c. Its lower end is set by the positive ε₁, and just beyond it ε is 4.4 + 5.2i along c. Its upper end is set by the negative ε₁, and just beyond it ε is −7.1 + 7.2i across c."]}, "run_times": {"this_property": ["r²SCAN single point with independent-particle optics (7 atoms, 432 k-points, 110 bands, k·p interpolation between the k-points): 82 s on 4 vCPUs (Intel Xeon)."]}}